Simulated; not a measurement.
{"formula": "C10H11NO2S", "space_group": "P-1", "property": "effective masses", "method": {"name": "r²SCAN+rVV10 without spin–orbit coupling or phonons, as the bare bands' conductivity masses, averaged over each edge's carriers at 300 K", "program": "The DFT code and BoltzTraP2 26.3.1"}, "notes": ["A carrier's mass is the harmonic mean over directions.", "The distance to the next band is the least at one k-point, among the states within 0.1 eV of the edge.", "Values are capped at 50 mₑ. A heavier mass is only rough, and the interpolation's noise can make it far too light.", "Coordinates of k are in the reciprocal axes of the conventional cell.", "The remaining notes are on the crystal's structure and ground state.", "In a crystal of molecules, the gap in r²SCAN+rVV10 was typically 35 to 45% narrower than by G₀W₀ in our tests."], "caution": "Some of these results are doubtful; see the notes after them.", "values": {"electron_mass_mₑ": 2.4, "electron_masses_by_direction_mₑ": {"at 27° from [1−1−1]": 1.7, "at 11° from the normal to the bc plane": 2.1, "at 4° from [01−1]": 6.0}, "electron_density_of_states_mass_mₑ": 2.3, "effective_density_of_conduction_states_at_300_K_per_cm3": 9e+19, "conduction_bottom_at": "zone-boundary point k = (0.5, 0, 0)", "distance_to_the_next_conduction_band_eV": 0.07, "hole_mass_mₑ": 5.2, "hole_masses_by_direction_mₑ": {"at 20° from the normal to the ac plane": 2.6, "at 11° from [1−11]": 5.8, "at 10° from a": "over 50"}, "hole_density_of_states_mass_mₑ": 6.0, "effective_density_of_valence_states_at_300_K_per_cm3": 3.7e+20, "valence_top_at": "zone-boundary point k = (0, 0.5, −0.5)", "distance_to_the_next_valence_band_eV": 0.07}, "structure": {"cell": {"a": 5.477, "b": 7.733, "c": 11.869, "alpha": 98.2, "beta": 102.45, "gamma": 99.01}, "sites": [["C", "2i", 0.005, 0.2467, 0.4905], ["C", "2i", 0.0414, 0.841, 0.6336], ["C", "2i", 0.1088, 0.4295, 0.7234], ["C", "2i", 0.1216, 0.6915, 0.3275], ["C", "2i", 0.1729, 0.7805, 0.4419], ["C", "2i", 0.2351, 0.3649, 0.5426], ["C", "2i", 0.2718, 0.1748, 0.0632], ["C", "2i", 0.2918, 0.9643, 0.6904], ["C", "2i", 0.2896, 0.4568, 0.6567], ["C", "2i", 0.3295, 0.6332, 0.9139], ["H", "2i", -0.0024, 0.4649, 0.8785], ["H", "2i", 0.1532, 0.1467, 0.1235], ["H", "2i", 0.1768, 0.2366, 0.9937], ["H", "2i", 0.2613, 0.7137, 0.2763], ["H", "2i", 0.2999, 0.0122, 0.7822], ["H", "2i", 0.3103, 0.0788, 0.6461], ["H", "2i", 0.3543, 0.8706, 0.479], ["H", "2i", 0.328, 0.0542, 0.0263], ["H", "2i", 0.3727, 0.3837, 0.4901], ["H", "2i", 0.4528, 0.8989, 0.6841], ["H", "2i", 0.469, 0.5485, 0.6927], ["O", "2i", 0.1226, 0.1872, 0.3119], ["O", "2i", 0.4934, 0.2987, 0.1355], ["N", "2i", 0.138, 0.5115, 0.8394], ["S", "2i", 0.3333, 0.6916, 0.0556]], "relaxed_in": "r²SCAN+rVV10", "starting_structure": "a measured one from the Crystallography Open Database"}, "ground_state": {"method": "r²SCAN+rVV10", "program": "dft", "energy_above_hull_meV_per_atom": 191, "magnetic_order": "none"}, "notes_on_the_results": {"notes": ["Holes, whose edge lies at the zone-boundary point k = (0, 0.5, −0.5): 2.56 mₑ at 20° from the normal to the ac plane, 5.79 at 11° from [1−11] and 54 at 10° from a, with a harmonic mean of 5.16. Their density-of-states mass, with all bands and valleys, is 6.05 mₑ. At the edge's own wavevector, the next band lies 0.26 eV lower. Among the states within 0.1 eV of the edge, that vertical distance falls to about 0.07 eV."], "on_the_method": {"known_error": "We have no test on crystals of molecules or on bands as narrow as its holes', whose masses depend strongly on the functional, and whose real carriers often hop as small polarons."}}, "run_times": {"this_property": ["r²SCAN+rVV10 single point with band energies, 5 runs (50 atoms, 24 k-points): from 13 s (bands at 289 k-points) to 60 s (bands at 320 k-points) on 16 vCPUs, summing to 2.7 min.", "BoltzTraP2, band interpolation and Boltzmann transport (50 atoms, 6 bands, 578 irreducible k-points): 6 s on 4 vCPUs (AMD EPYC).", "Together these used 44 vCPU-minutes."]}}